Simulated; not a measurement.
{"formula": "La4AuGe", "space_group": "Pnma", "property": "Mössbauer parameters", "of": {"nucleus": "197Au"}, "method": {"name": "r²SCAN", "program": "dft", "known_error": "Those of linear gold(I) were 11 to 38% too small, and those of square-planar gold(III) up to 1.9 mm/s off, most of all where the measured one is near zero. These runs use the DFT code's usual PAW data, as the ground state did."}, "notes": ["The hyperfine field rests on the calculated magnetic order, leaves out its orbital and dipolar parts, which can be as large, and isn't given as a value. It has hardly been tested at this nucleus, and may be several times off.", "Spin–orbit coupling is left out, which can move the gradients at and beside Au. In our tests it moved some heavy elements' by next to nothing, and Bi's in Bi₂Se₃ by over half.", "The gradients are those of the magnetic state, whose order, uneven filling of the orbitals or slight distortion can give a site a gradient or an asymmetry that the structure's symmetry forbids.", "The line was fitted to shifts from −1.47 to +2.45 mm/s, so one outside that range may be further off.", "The remaining notes are on the crystal's structure and ground state.", "r²SCAN can give a metal moments that are too large, or that the real one lacks, and can choose the wrong order."], "structure": {"cell": {"a": 8.243, "b": 4.612, "c": 19.173}, "sites": [["La", "4c", 0.014, 0.25, 0.2201], ["La", "4c", 0.0258, 0.25, 0.928], ["La", "4c", 0.1347, 0.25, 0.4325], ["La", "4c", 0.1472, 0.25, 0.6563], ["Au", "4c", 0.2526, 0.25, 0.053], ["Ge", "4c", 0.2802, 0.25, 0.8091]], "relaxed_in": "r²SCAN", "starting_structure": "a calculated one from the Alexandria database"}, "values": {"sites": {"Au": {"isomer_shift_mm_per_s": null, "quadrupole_splitting_mm_per_s": 1.59, "Vzz_1e21_V_per_m2": 15.0, "asymmetry": 0.12, "Vzz_axis": "at 16° to its shortest bond (to La)", "contact_hyperfine_field_T": null}}}, "ground_state": {"method": "r²SCAN", "program": "dft", "energy_above_hull_meV_per_atom": 37, "magnetic_order": "ferromagnetic"}, "notes_on_the_results": {"notes": ["The parameters are for atoms at rest. Velocities are for the γ ray of 77.3 keV. The splitting has the sign of eQVzz, for the ground level's tabulated quadrupole moment Q of +547 mb (Stone, IAEA, INDC(NDS)-0833, 2021).", "At Au the isomer shift comes out as +6.70 mm/s.", "At Au the calculation gives a contact hyperfine field of +25.6 T, counted as positive along the crystal's net spin moment.", "By Löwdin's projections in the DFT code, Au's d orbitals hold 9.51 electrons, and dxy + dx²−y² − (dxz + dyz)/2 − dz² is +0.03, with z along the axis of Vzz. These counts move charge from anions to cations, so they compare only between sites with like neighbours, and to about 0.03 electron. A positive imbalance makes Vzz more positive, but uneven p orbitals, which aren't counted, often outweigh it.", "The isomer shift is against a source in Pt, from the density at the nucleus by a straight line that is fitted to the measured shifts of 12 sites. It misses those by nearly a fifth of their range, so the shift isn't given as a value."]}, "run_times": {"this_property": ["r²SCAN single point with electric field gradients (24 atoms, 294 k-points, spin-polarised): 6.4 min on 16 vCPUs (Intel Xeon).", "r²SCAN single point with electric field gradients on a coarser k-mesh as a check (24 atoms, 140 k-points, spin-polarised): 4.1 min on 16 vCPUs (Intel Xeon).", "r²SCAN single point (24 atoms, 140 k-points, spin-polarised): 5.0 min on 16 vCPUs (Intel Xeon).", "Together these used 4.1 vCPU-hours."]}}